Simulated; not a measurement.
{"formula": "BaAgZn2", "space_group": "Pmmn", "property": "plasma frequency and Fermi velocity", "method": {"name": "r²SCAN", "program": "The DFT code and BoltzTraP2 26.3.1", "known_error": "In our tests on 28 metals, its plasma frequencies missed the measured ones by 13% in the median and were mostly too high, most of all in the magnets Fe and FeSn, at 1.7 and 2.6 times the measured."}, "notes": ["BoltzTraP2 interpolated the bands from 2970 irreducible k-points. The sums over the Fermi surface are at 300 K, without spin–orbit coupling. The plasma frequency is Drude's, unscreened. All electrons are taken to have one mean free path λ, which isn't calculated. Correlations that make electrons heavier are left out."], "values": {"plasma_frequency_eV": 4.5, "rms_fermi_velocity_1e5_m_per_s": 6.18, "resistivity_times_mean_free_path_1e-16_ohm_m2": 16.8, "lowest_plasma_frequency_eV": 2.34, "highest_plasma_frequency_eV": 5.44, "resistivity_times_mean_free_path_along_best_axis_1e-16_ohm_m2": 12.2, "resistivity_times_mean_free_path_along_worst_axis_1e-16_ohm_m2": 43.7}, "structure": {"origin_choice": 2, "cell": {"a": 4.44, "b": 7.415, "c": 6.211}, "sites": [["Ba", "2a", 0.25, 0.25, 0.0982], ["Ag", "2b", 0.25, 0.75, 0.3669], ["Zn", "4e", 0.25, 0.0505, 0.6012]], "relaxed_in": "r²SCAN", "starting_structure": "a calculated one from the Alexandria database"}, "ground_state": {"method": "r²SCAN", "program": "dft", "energy_above_hull_meV_per_atom": 70, "magnetic_order": "none"}, "notes_on_the_results": {"notes": ["The plasma frequency is 5.44 eV along a, 5.07 along b and 2.34 along c, with a root mean square of 4.50. On their own k-mesh, these sums have 0.52 states per eV and atom at the Fermi level.", "The resistivity times λ is 12.2 × 10⁻¹⁶ Ω m² along a, 13.6 along b and 43.7 along c, with a harmonic mean of 16.8."]}, "run_times": {"this_property": ["r²SCAN single point with band energies (8 atoms, 210 k-points, bands at 75 k-points): 15 s on 4 vCPUs (AMD EPYC).", "r²SCAN single point with band energies, 9 runs (8 atoms, 210 k-points): from 11 s (bands at 192 k-points) to 39 s (bands at 1,485 k-points) on 16 vCPUs (Intel Xeon), summing to 3.1 min.", "BoltzTraP2, band interpolation and Boltzmann transport, 5 runs (8 atoms, 6 bands): from 4 s (75 irreducible k-points) to 55 s (2,970 irreducible k-points) on 4 vCPUs (AMD EPYC), summing to 79 s.", "Together these used 56 vCPU-minutes."]}}